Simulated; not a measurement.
{"material": "amorphous Sr₀.₆Si₀.₄O₁.₄ on GaN", "family": "amorphous insulators on GaN and silicon carbide", "design": {"channel": "GaN", "host": "Sr", "guest": "Si", "share": 0.4, "nitrogen": 0}, "what": "one cell of amorphous Sr₀.₆Si₀.₄O₁.₄", "formula": "Sr27O63Si18", "method": "Quenched from the melt with the learned potential PET-MAD, which also gave the vibrations, and relaxed with its cell in r²SCAN (our DFT code). The gap with vibrations is from one snapshot, so its difference from the gap at rest is noisy. A gap is at Γ. It passes over one filled level for every 20 anions, and up to as many empty ones that are spread over fewer than ten atoms. The optical permittivity is from r²SCAN in VASP.", "check_against_measurements": {"summary": "Barriers for holes were compared with 18 photoemission values from three groups, mostly of simple oxides on GaN. A change of insulator within one group's values was 0.63 eV off, against 1.03 eV for predicting no change, but among the metal oxides alone it was hardly better than predicting no change. Barriers for electrons failed the same check (1.6 eV off, no better than no change), and oxynitrides, the interface's own dipole and the other properties are unchecked.", "properties": {"barrier for holes": {"bar": "missed, with an error in a change of 0.63 eV, where 0.5 was allowed and predicting no change gives 1.03", "least_change_taken_as_resolved": "0.65 eV"}}, "failed": {"barrier for electrons": "an error in a change of 1.63 eV, against a bar of 0.50 and 1.60 for predicting no change"}}, "known_limit": "Against 12 measured cases on GaN and SiC, ten of this method's conduction edges were within about 0.8 eV, as often high as low. MgO's was about 3 eV too low, and that of an oxide of Al and Ti 1.5 eV too high. So a change in the barrier for electrons between insulators was no better than predicting none.", "caveats": ["By our own rule, a cell is partly crystallised if its cations' strongest Bragg peak is over half a perfect crystal's. Glassy ones have 0.15 to 0.4 of it, and some lie between.", "The hybrid's gaps of these glasses can miss those of real films by about 2 eV either way. Silica's is 9.9 eV against a measured 8.9 (Afanas'ev and Stesmans, 2000), and MgO's barriers on GaN are 2.3 eV for holes and 0.1 for electrons, against a measured 1.2 and 2.8 (Supardan and colleagues, 2019)."], "quench_ps": 13.8, "partly_crystallised": false, "density_g_cm3": 3.798, "optical_permittivity_zz": 2.733, "gap_ev": {"r2scan": 3.901, "hse06": 4.921, "dielectric_dependent_pbe0": 6.705, "dielectric_dependent_pbe0_with_vibrations": 6.595}, "cations": {"Si": {"anions_around": 4.0, "median_bond_angstrom": 1.63}, "Sr": {"anions_around": 6.407, "median_bond_angstrom": 2.58}}, "largest_force_left_ev_angstrom": 0.039, "structure_from_learned_potential": {"lattice_angstrom": [[11.926, 0.0, 0.0], [0.0, 11.926, 0.0], [0.0, 0.0, 11.926]], "sites_fractional": [["Sr", 0.7339, 0.9574, 0.3526], ["Si", 0.5904, 0.3345, 0.2327], ["Sr", 0.4302, 0.3343, 0.022], ["O", 0.1372, 0.6025, 0.9199], ["Si", 0.8596, 0.7961, 0.5286], ["O", 0.5764, 0.3345, 0.3694], ["Si", 0.5933, 0.7842, 0.142], ["Sr", 0.1247, 0.2335, 0.684], ["O", 0.178, 0.0615, 0.9699], ["O", 0.4148, 0.5686, 0.3992], ["O", 0.091, 0.3204, 0.1721], ["Sr", 0.1352, 0.8947, 0.1644], ["O", 0.3237, 0.9993, 0.1298], ["O", 0.2684, 0.2877, 0.8504], ["O", 0.905, 0.3641, 0.3334], ["O", 0.3139, 0.6557, 0.6941], ["Sr", 0.0993, 0.677, 0.698], ["O", 0.9159, 0.3685, 0.6169], ["Si", 0.2888, 0.0896, 0.0388], ["Sr", 0.5166, 0.6207, 0.7191], ["Si", 0.8173, 0.4329, 0.2532], ["Si", 0.2453, 0.2065, 0.4073], ["O", 0.983, 0.7925, 0.4706], ["O", 0.9772, 0.0876, 0.6454], ["Sr", 0.315, 0.7043, 0.499], ["O", 0.9218, 0.1101, 0.885], ["O", 0.7997, 0.0778, 0.2074], ["Si", 0.7926, 0.6119, 0.7042], ["Sr", 0.0521, 0.2184, 0.9911], ["O", 0.1233, 0.6276, 0.4963], ["O", 0.7064, 0.0594, 0.856], ["O", 0.8648, 0.5063, 0.1466], ["O", 0.081, 0.8119, 0.9652], ["O", 0.8632, 0.9016, 0.8258], ["O", 0.1998, 0.6954, 0.114], ["Sr", 0.4091, 0.3921, 0.4721], ["O", 0.6334, 0.3039, 0.665], ["Sr", 0.666, 0.8739, 0.7473], ["O", 0.2718, 0.3045, 0.3087], ["Sr", 0.3965, 0.5964, 0.2017], ["Sr", 0.9817, 0.179, 0.2961], ["O", 0.7279, 0.6656, 0.8109], ["O", 0.0144, 0.6298, 0.3072], ["O", 0.709, 0.5513, 0.6177], ["O", 0.9776, 0.3356, 0.826], ["Sr", 0.6512, 0.5297, 0.0046], ["Sr", 0.2782, 0.4959, 0.8098], ["O", 0.605, 0.9153, 0.1751], ["O", 0.905, 0.87, 0.1917], ["O", 0.2747, 0.4342, 0.1298], ["O", 0.501, 0.792, 0.8473], ["Sr", 0.8226, 0.6892, 0.2511], ["Sr", 0.0758, 0.5296, 0.1309], ["O", 0.7265, 0.3413, 0.2014], ["O", 0.7545, 0.5161, 0.3416], ["O", 0.1909, 0.097, 0.3504], ["O", 0.5386, 0.2228, 0.1714], ["O", 0.7689, 0.7675, 0.4349], ["O", 0.389, 0.1226, 0.944], ["O", 0.6976, 0.7284, 0.0699], ["Sr", 0.1318, 0.9541, 0.4984], ["Si", 0.2257, 0.3193, 0.1804], ["O", 0.3584, 0.9052, 0.4972], ["O", 0.4492, 0.5913, 0.9357], ["Si", 0.4898, 0.8997, 0.5357], ["Sr", 0.8098, 0.224, 0.7484], ["Si", 0.3415, 0.1766, 0.8207], ["O", 0.8995, 0.54, 0.7579], ["O", 0.8302, 0.921, 0.5796], ["O", 0.101, 0.4593, 0.6879], ["O", 0.0026, 0.0598, 0.1285], ["O", 0.4595, 0.2169, 0.7592], ["O", 0.1644, 0.7994, 0.3568], ["Si", 0.9742, 0.4274, 0.7265], ["Sr", 0.6309, 0.0782, 0.0658], ["Si", 0.1787, 0.7166, 0.9812], ["Sr", 0.0709, 0.969, 0.8178], ["O", 0.4739, 0.7632, 0.0714], ["O", 0.8633, 0.7127, 0.6374], ["O", 0.1617, 0.274, 0.4909], ["Sr", 0.4052, 0.023, 0.312], ["O", 0.1486, 0.8639, 0.6739], ["O", 0.9329, 0.0403, 0.4313], ["O", 0.5802, 0.7078, 0.2523], ["O", 0.8171, 0.969, 0.0225], ["O", 0.5716, 0.3797, 0.8717], ["Si", 0.0728, 0.7093, 0.3995], ["Si", 0.5316, 0.3389, 0.7483], ["Si", 0.4339, 0.7271, 0.9447], ["Sr", 0.7464, 0.3705, 0.4994], ["O", 0.5583, 0.9729, 0.4418], ["O", 0.2714, 0.215, 0.1019], ["O", 0.2697, 0.0912, 0.7455], ["O", 0.3001, 0.765, 0.9291], ["O", 0.368, 0.1816, 0.4598], ["O", 0.5267, 0.7701, 0.5618], ["Si", 0.8811, 0.0528, 0.5552], ["Si", 0.8285, 0.0143, 0.8924], ["O", 0.4479, 0.4262, 0.6847], ["O", 0.7708, 0.1334, 0.56], ["Si", 0.8847, 0.9951, 0.1422], ["Sr", 0.8698, 0.763, 0.9655], ["Sr", 0.045, 0.4444, 0.4645], ["Sr", 0.3356, 0.8802, 0.7426], ["Sr", 0.5486, 0.1418, 0.5696], ["Sr", 0.609, 0.6306, 0.4307], ["O", 0.5091, 0.9661, 0.6545], ["O", 0.537, 0.4418, 0.1617]]}, "structure_after_r2scan": {"lattice_angstrom": [[11.82, 0.03, -0.288], [0.03, 12.104, 0.104], [-0.288, 0.104, 11.862]], "sites_fractional": [["Sr", 0.7288, 0.9638, 0.3521], ["Si", 0.5927, 0.3315, 0.2345], ["Sr", 0.4301, 0.3332, 0.0214], ["O", 0.1342, 0.6018, 0.916], ["Si", 0.8601, 0.7986, 0.5273], ["O", 0.5774, 0.3312, 0.3703], ["Si", 0.592, 0.7831, 0.1387], ["Sr", 0.1284, 0.2333, 0.6876], ["O", 0.1764, 0.0679, 0.9601], ["O", 0.4161, 0.5681, 0.399], ["O", 0.0888, 0.3191, 0.1665], ["Sr", 0.1348, 0.8873, 0.1621], ["O", 0.3179, 0.9984, 0.1311], ["O", 0.2794, 0.2879, 0.8482], ["O", 0.9169, 0.3719, 0.3314], ["O", 0.3145, 0.6554, 0.6929], ["Sr", 0.102, 0.6786, 0.6966], ["O", 0.9184, 0.3676, 0.617], ["Si", 0.2868, 0.0909, 0.0383], ["Sr", 0.5171, 0.6175, 0.7217], ["Si", 0.8186, 0.4378, 0.256], ["Si", 0.2466, 0.2116, 0.4131], ["O", 0.9804, 0.7903, 0.4666], ["O", 0.9789, 0.0905, 0.6507], ["Sr", 0.317, 0.7034, 0.4955], ["O", 0.9142, 0.1069, 0.8865], ["O", 0.8, 0.0754, 0.2041], ["Si", 0.7952, 0.6125, 0.7023], ["Sr", 0.0457, 0.2139, 0.9931], ["O", 0.1248, 0.6297, 0.4958], ["O", 0.6965, 0.0568, 0.8493], ["O", 0.8534, 0.5112, 0.1447], ["O", 0.0779, 0.8074, 0.9653], ["O", 0.8568, 0.9025, 0.8266], ["O", 0.2043, 0.6881, 0.1132], ["Sr", 0.4153, 0.3918, 0.474], ["O", 0.6339, 0.3078, 0.6668], ["Sr", 0.6616, 0.8664, 0.7467], ["O", 0.2722, 0.3046, 0.3097], ["Sr", 0.398, 0.5921, 0.1968], ["Sr", 0.9765, 0.1825, 0.2919], ["O", 0.7331, 0.6656, 0.8077], ["O", 0.0134, 0.6335, 0.301], ["O", 0.7081, 0.5528, 0.6155], ["O", 0.9819, 0.3353, 0.8286], ["Sr", 0.6562, 0.5272, 0.0149], ["Sr", 0.2795, 0.4952, 0.8107], ["O", 0.6073, 0.9108, 0.1734], ["O", 0.9073, 0.8687, 0.1937], ["O", 0.2743, 0.4292, 0.1253], ["O", 0.4979, 0.7866, 0.8455], ["Sr", 0.8179, 0.6933, 0.253], ["Sr", 0.0714, 0.5274, 0.1303], ["O", 0.7302, 0.3406, 0.21], ["O", 0.7576, 0.5173, 0.3449], ["O", 0.187, 0.105, 0.3576], ["O", 0.5425, 0.2215, 0.1713], ["O", 0.7632, 0.7745, 0.433], ["O", 0.3928, 0.1218, 0.9517], ["O", 0.6945, 0.7308, 0.0661], ["Sr", 0.1303, 0.954, 0.4937], ["Si", 0.225, 0.317, 0.178], ["O", 0.3536, 0.9048, 0.4928], ["O", 0.4474, 0.5903, 0.9383], ["Si", 0.4871, 0.9003, 0.5346], ["Sr", 0.8144, 0.2232, 0.7454], ["Si", 0.3507, 0.1767, 0.8226], ["O", 0.9036, 0.5385, 0.7557], ["O", 0.8384, 0.9221, 0.5774], ["O", 0.1035, 0.4599, 0.6905], ["O", 0.0028, 0.0556, 0.1297], ["O", 0.4708, 0.2164, 0.7689], ["O", 0.1609, 0.8009, 0.356], ["Si", 0.9776, 0.4269, 0.7278], ["Sr", 0.6221, 0.0737, 0.06], ["Si", 0.1771, 0.7123, 0.9797], ["Sr", 0.0622, 0.9655, 0.8162], ["O", 0.4684, 0.765, 0.0685], ["O", 0.8643, 0.7132, 0.6359], ["O", 0.1702, 0.2813, 0.4967], ["Sr", 0.3974, 0.035, 0.3159], ["O", 0.1438, 0.8658, 0.6737], ["O", 0.9338, 0.0473, 0.4331], ["O", 0.584, 0.7022, 0.247], ["O", 0.8116, 0.9664, 0.0218], ["O", 0.5794, 0.3821, 0.8767], ["Si", 0.0707, 0.7108, 0.3967], ["Si", 0.5362, 0.3397, 0.753], ["Si", 0.4301, 0.7239, 0.9419], ["Sr", 0.7453, 0.3724, 0.4995], ["O", 0.5549, 0.9743, 0.4433], ["O", 0.2705, 0.2125, 0.1033], ["O", 0.2804, 0.0938, 0.743], ["O", 0.2945, 0.7616, 0.9237], ["O", 0.3728, 0.184, 0.4653], ["O", 0.5282, 0.7727, 0.562], ["Si", 0.883, 0.0546, 0.5561], ["Si", 0.8202, 0.0127, 0.8915], ["O", 0.4469, 0.4255, 0.6889], ["O", 0.7695, 0.1311, 0.5595], ["Si", 0.884, 0.9921, 0.1426], ["Sr", 0.8671, 0.7624, 0.9665], ["Sr", 0.051, 0.4472, 0.47], ["Sr", 0.3344, 0.8847, 0.7403], ["Sr", 0.5527, 0.1387, 0.5792], ["Sr", 0.6105, 0.6347, 0.4323], ["O", 0.506, 0.9637, 0.6546], ["O", 0.538, 0.4386, 0.1621]]}, "run_times": ["r²SCAN and HSE06 on the channel's crystal in our DFT code (4 atoms): 11 s on 16 vCPUs (Intel Xeon).", "melt, quench and vibrations of the glass with PET-MAD, 6 runs (108 atoms): 1,565 to 3,192 s each on 4 vCPUs (AMD EPYC).", "r²SCAN relaxation of the glass in our DFT code, 6 runs (108 atoms): 127 to 496 s each on 16 vCPUs (AMD EPYC, Intel Xeon).", "levels of the glass in our DFT code, once with HSE06 and twice with dielectric-dependent PBE0, 6 runs (108 atoms): 203 to 370 s each on 16 vCPUs (AMD EPYC, Intel Xeon).", "melt and quench of the insulator on the channel with PET-MAD, 10 runs (290 atoms): 1,551 to 13,207 s each on 16 vCPUs (AMD EPYC).", "r²SCAN relaxation of the stack in our DFT code, 10 runs (380 atoms): 434 to 940 s each on 16 vCPUs (AMD EPYC, Intel Xeon)."]}